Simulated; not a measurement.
{"formula": "Cu7Se2S2", "space_group": "Cmmm", "property": "plasma frequency and Fermi velocity", "method": {"name": "r²SCAN", "program": "The DFT code and BoltzTraP2 26.3.1", "known_error": "In our tests on 28 metals, its plasma frequencies missed the measured ones by 13% in the median and were mostly too high, most of all in the magnets Fe and FeSn, at 1.7 and 2.6 times the measured."}, "notes": ["BoltzTraP2 interpolated the bands from 197 irreducible k-points. The sums over the Fermi surface are at 300 K, without spin–orbit coupling. The plasma frequency is Drude's, unscreened. All electrons are taken to have one mean free path λ, which isn't calculated. Correlations that make electrons heavier are left out."], "values": {"plasma_frequency_eV": 2.62, "rms_fermi_velocity_1e5_m_per_s": 2.81, "resistivity_times_mean_free_path_1e-16_ohm_m2": 21.5, "lowest_plasma_frequency_eV": 2.09, "highest_plasma_frequency_eV": 2.99, "resistivity_times_mean_free_path_along_best_axis_1e-16_ohm_m2": 16.7, "resistivity_times_mean_free_path_along_worst_axis_1e-16_ohm_m2": 31.6}, "structure": {"cell": {"a": 7.74, "b": 7.725, "c": 5.855}, "sites": [["Cu", "2a", 0, 0, 0], ["Cu", "4l", 0, 0.5, 0.2872], ["Cu", "8m", 0.25, 0.25, 0.229], ["Se", "4j", 0, 0.2261, 0.5], ["S", "4g", 0.2793, 0, 0]], "relaxed_in": "r²SCAN", "starting_structure": "a calculated one from the Alexandria database"}, "ground_state": {"method": "r²SCAN", "program": "dft", "energy_above_hull_meV_per_atom": 72, "magnetic_order": "none"}, "notes_on_the_results": {"notes": ["The plasma frequency is 2.99 eV along b, 2.71 along c and 2.09 along a, with a root mean square of 2.62. On their own k-mesh, these sums have 0.53 states per eV and atom at the Fermi level.", "The resistivity times λ is 16.7 × 10⁻¹⁶ Ω m² along b, 20.7 along c and 31.6 along a, with a harmonic mean of 21.5."]}, "run_times": {"this_property": ["r²SCAN single point with band energies, 3 runs (11 atoms, 250 k-points): from 27 s (bands at 80 k-points) to 28 s (bands at 197 k-points) on 16 vCPUs (Intel Xeon), summing to 82 s.", "BoltzTraP2, band interpolation and Boltzmann transport, 2 runs (11 atoms, 5 bands): 2 s (80 irreducible k-points) and 2 s (197 irreducible k-points) on 4 vCPUs (AMD EPYC).", "Together these used 22 vCPU-minutes."]}}